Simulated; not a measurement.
{"formula": "PrAl3(BO3)4", "space_group": "C2/c", "property": "refractive index and optical absorption", "method": {"name": "r²SCAN by independent particles, moved to HSE06's gap, without excitons, local fields, phonons or spin–orbit coupling", "program": "our DFT code"}, "notes": ["The 4f electrons of Pr are held in the core, so every transition from or to them is missing, and the real crystal can absorb light below these onsets.", "The onsets share the error of HSE06's gap. In our tests on 19 crystals other than halides to which it gave over 6 eV, HSE06 missed the measured gap, mostly an edge of absorption, by 0.65 eV on average, and was usually too narrow.", "The remaining notes are on the crystal's structure and ground state.", "Pr is calculated as trivalent, with its 4f electrons held in the core, so their moment and levels are left out. Its PAW file is pslibrary's, regenerated with an added f projector that was set by agreement with VASP.", "Pr's filled 4f level can really lie above the anions' bands, and narrow the gap greatly.", "The gap in r²SCAN is usually too narrow, unless a real 4f level lies inside it."], "structure": {"cell": {"a": 7.282, "b": 9.377, "c": 11.157, "beta": 103.49}, "sites": [["Pr", "4e", 0, 0.0379, 0.25], ["Al", "4e", 0, 0.5899, 0.25], ["Al", "8f", 0.0556, 0.251, 0.5286], ["B", "8f", 0.1925, 0.3159, 0.2222], ["B", "8f", 0.2478, 0.4709, 0.9938], ["O", "8f", 0.0614, 0.2454, 0.1365], ["O", "8f", 0.0941, 0.3982, 0.9252], ["O", "8f", 0.0964, 0.0999, 0.9402], ["O", "8f", 0.1604, 0.2622, 0.7055], ["O", "8f", 0.1861, 0.4584, 0.2432], ["O", "8f", 0.2489, 0.1189, 0.4958]], "relaxed_in": "r²SCAN", "starting_structure": "a calculated one from the Materials Project"}, "values": {"refractive_index_at_long_wavelengths": 1.73, "electronic_permittivity": 3.0, "refractive_index_at_589_nm": 1.75, "refractive_index_at_589_nm_by_polarisation": {"at 30° from c": 1.7, "along b": 1.77, "at 43° from a": 1.77}, "birefringence_at_long_wavelengths": 0.073, "birefringence_at_589_nm": 0.075, "abbe_number": 75, "onset_of_direct_absorption_at_1_per_μm_eV": 7.17, "onset_above_band_gap_eV": 0.35, "onset_of_direct_absorption_at_10_per_μm_eV": 8.04, "direct_absorption_at_589_nm_per_μm": 0, "efficiency_of_an_ideal_solar_cell_0.5_μm_thick_by_direct_absorption_percent": 0.0}, "ground_state": {"method": "r²SCAN", "program": "our DFT code", "energy_above_hull_meV_per_atom": 0, "magnetic_order_without_4f_moments": "none"}, "notes_on_the_results": {"notes": ["Every transition is moved up by 1.19 eV, which makes the least direct gap 6.83 eV, as in HSE06. That is also its band gap.", "The transition across r²SCAN's least direct gap, at Γ, is weak: its Kane energy 2|p|²/m is 0.09 eV, as a mean over polarisations. The first transition at that point whose mean Kane energy is 1 eV or more lies 1.93 eV higher.", "Direct absorption that is under 1 per μm, but can still matter in a thick piece, begins at the least direct gap of 6.83 eV.", "Some polarisation reaches 1 per μm at 7.14 eV, and at 7.41 eV all of them do, a spread of 0.26 eV. The first polarisation lies at 42° from a and the last at 27° from c, 89° apart.", "Up to 14 eV, the mean ε₂, smoothed, has a peak of 4.1 at 10.3 eV."], "on_the_method": {"known_error": "We have no test with 4f electrons held in the core, and in our tests on 54 other crystals with direct gaps over 1.2 eV, it missed the refractive index measured below the gap by 3% on average."}}, "run_times": {"this_property": ["Our DFT code, HSE06 single point with band energies (40 atoms, 18 k-points, bands at 4 k-points): 2.6 min on 16 vCPUs (AMD EPYC).", "Our DFT code, r²SCAN single point with independent-particle optics, 2 runs (40 atoms, 45 k-points): 16 s (1 k-point for the optics, 78 empty bands) and 3.9 min (109 empty bands) on 16 vCPUs (AMD EPYC).", "Together these used 1.8 vCPU-hours."]}}